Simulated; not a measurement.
{"formula": "SrLa3P4", "space_group": "P2/c", "property": "orbital make-up of the electronic states", "method": {"name": "r²SCAN+rVV10, with Löwdin's projections of the states", "program": "our DFT code", "known_error": "In our tests on 61 crystals, our DFT code and VASP agreed within 0.05 eV on a centre and 1 point on a share nine times in ten, but another choice of orbitals often changes a share by 10 to 60% of itself, and typically moves a centre by 0.1 eV, or by 0.3 for an early metal's d and 0.7 for a metal's p."}, "notes": ["Our DFT code projects the states on free atoms' orbitals, made orthogonal by Löwdin's method, and our own script averages over energy, so counts and shares are approximate.", "A shell's centre is the mean energy of the middle 80% of its filled states, over all its element's atoms, and its marks are the means around their 10% and 90% points. Its count includes its share of the bonds, so a formally empty shell has one too.", "Energies are from the Fermi level, and states are counted down to −12 eV, or −17 for La 5d and P 3p. A shell may have gaps between its marks, so its centre is a mean and needn't be a level. Weight in a distant band can pull a mark far out, and the centre too.", "Densities of states are of both spins, and are converged to about 5%, except beside narrow peaks and in dips. Those at the Fermi level are averaged over about 0.1 eV, so beside a steep edge they take in its tail.", "The rest of the states lies in shells that aren't named, such as most elements' outer s, or in no orbital, as between the atoms. Most metals' empty p shells aren't projected on, so their neighbours' counts and shares take in part of that weight.", "The empty d shell of Sr is projected on for the shares, and not for the counts.", "The d shells of Sr and La are wide enough to take in part of the neighbours' states, so their weight in the filled states and at the Fermi level can be too high.", "The f shell of La is empty in the free atom, so its count is mixed in from other states, and its weight in the filled states and at the Fermi level depends much on the projection."], "structure": {"cell": {"a": 7.441, "b": 8.594, "c": 7.445, "beta": 109.59}, "sites": [["Sr", "2e", 0, 0.1244, 0.25], ["La", "2e", 0, 0.6264, 0.25], ["La", "2f", 0.5, 0.3741, 0.25], ["La", "2f", 0.5, 0.8763, 0.25], ["P", "4g", 0.2513, 0.3806, 0.5064], ["P", "4g", 0.2613, 0.1307, 0.9973]], "relaxed_in": "r²SCAN+rVV10", "starting_structure": "a calculated one from the Alexandria database"}, "values": {"filled_shells": {"La 5d": {"electrons_per_atom": 2.0, "centre_eV": null, "lower_mark_eV": null, "upper_mark_eV": -0.5}, "La 4f": {"electrons_per_atom": 0.2, "centre_eV": -0.69, "lower_mark_eV": -4.1, "upper_mark_eV": -0.1}, "P 3p": {"electrons_per_atom": 4.1, "centre_eV": -1.02, "lower_mark_eV": -2.4, "upper_mark_eV": -0.2}}, "states_at_the_fermi_level_per_eV_per_atom": 0.81, "mean_states_per_eV_per_atom_in_ranges_from_the_fermi_level": {"−1.5 to 0 eV": 1.45, "−0.3 to 0 eV": 1.15, "0 to 0.3 eV": 0.39, "0 to 1.5 eV": 0.12}, "shares_at_the_fermi_level_percent": {"P 3p": 76, "La 5d": 9, "La 4f": 7, "Sr 4d": 5, "the rest": 3}, "states_at_the_fermi_level_per_eV_per_atom_of_its_element": {"Sr 4d": 0.32, "La 5d": 0.19, "La 4f": 0.16, "P 3p": 1.22}}, "ground_state": {"method": "r²SCAN+rVV10", "program": "our DFT code", "energy_above_hull_meV_per_atom": 94, "magnetic_order": "none"}, "notes_on_the_results": {"notes": ["Part of La 5d lies far down, among the s bands, which pull its lower mark down to −8.4 eV, and can pull its centre too, which comes out at −1.90 eV, so neither is given as a value.", "Within 1.5 eV of the Fermi level the density of states, per eV and atom and averaged over about 0.1 eV, is highest (2.23) at −0.85 eV. It stays above half of that from −1.28 to −0.43 eV. Unaveraged, it is under 0.002, as in a gap or a very light band, from about +0.44 to +0.89 eV."]}, "run_times": {"this_property": ["Our DFT code, r²SCAN+rVV10 single point with density of states, 2 runs (16 atoms, 100 k-points, 800-point k-mesh for the density of states): 68 s to 1.8 min each on 16 vCPUs (AMD EPYC).", "Of these, the runs added for the analysis of the shells (methods run: r²SCAN+rVV10) used 28 vCPU-minutes.", "Of these, the runs added for the analysis of the Fermi level (methods run: r²SCAN+rVV10) used 18 vCPU-minutes.", "A calculation may also rest on runs that weren't added for it."]}}